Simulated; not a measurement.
{"formula": "Mo3Co3C", "space_group": "Fd-3m", "property": "relaxed structure and formation energy", "method": {"name": "r²SCAN", "program": "dft", "known_error": "On magnetic metals in our tests, it missed measured formation enthalpies by 0.08 eV per atom and volumes by 2% on average. Its competing phases and elements may have used one too. Put on one zero, their energies agreed within 0.13 meV per atom in nine of ten, but about one magnetic run in fifty ended in another state."}, "notes": ["A learned potential took the relaxation's first steps, and DFT finished it. No distortion of lower symmetry was looked for, except any that an order of spins or orbitals brings, so the crystal may be unstable against one.", "The hull is built from a list of measured and predicted phases of these elements, in the same method. Most of those were relaxed by a learned potential and then loosely by DFT, which in a few left the potential's cell as it was.", "In our tests the cohesive energies of 22 transition metals missed by 0.4 eV per atom on average, and a compound carries its elements' errors in proportion.", "The states at the Fermi level are averaged over about 0.1 eV.", "A label such as Co1 counts that element's sites, in the structure's order.", "Our list of phases has no other structure of this formula, so none was compared.", "r²SCAN puts the magnetic metals Cr, Fe and Co too low in energy beside many of their compounds, so one that has been made can seem unstable, most of all where that element is among its competing phases. In our tests, the formation energies of CoSb, Co₂P, Zr₂Co, HfCo₂, FeGe, FeSi and Cr₃Si lay about 0.1 to 0.2 eV per atom above measured ones, but those of Pt's alloys with Cr or Fe (CrPt₃, FePt, FePt₃ and Fe₃Pt) lay about as far below.", "r²SCAN can give a metal moments that are too large, or that the real one lacks, and can choose the wrong order."], "structure": {"origin_choice": 2, "cell": {"a": 11.054}, "sites": [["Mo", "48f", 0.4282, 0.125, 0.125], ["Co", "16c", 0, 0, 0], ["Co", "32e", 0.2047, 0.2047, 0.2047], ["C", "16d", 0.5, 0.5, 0.5]], "relaxed_in": "r²SCAN", "before_relaxation": {"source": "a calculated one from the Materials Project", "space_group": "Fd-3m", "origin_choice": 2, "cell": {"a": 11.066}, "sites": [["Mo", "48f", 0.4227, 0.125, 0.125], ["Co", "16c", 0, 0, 0], ["Co", "32e", 0.2047, 0.2047, 0.2047], ["C", "16d", 0.5, 0.5, 0.5]]}}, "values": {"formation_energy_eV_per_atom": 0.004, "energy_above_hull_meV_per_atom": 60, "cohesive_energy_eV_per_atom": 5.52, "band_gap_eV": 0.0, "states_at_fermi_level_per_eV_per_atom": 0.91, "unenhanced_sommerfeld_coefficient_mJ_per_K2_per_mol_of_atoms": 2.14, "density_g_per_cm3": 9.38, "volume_Å3_per_atom": 12.06, "magnetic_order": "ferromagnetic", "kind_of_order_is_decided_in_this_method": true, "net_moment_μB_per_formula_unit": 5.8, "dimensions_of_bonding": 3, "is_polar": false, "nearest_neighbours_Å": {"Mo–C": 2.11, "Co–Co": 2.37}, "neighbours": {"Mo": "2 C at 2.11 Å (136° apart), 6 Co (2 at 2.68 and 4 at 2.77 Å) and 8 Mo (4 at 2.89 and 4 at 3.08 Å)", "Co1": "6 Co at 2.37 Å and 6 Mo at 2.77 Å [icosahedron]", "Co2": "6 Co (3 at 2.37 and 3 at 2.49 Å) and 6 Mo (3 at 2.68 and 3 at 2.77 Å) [icosahedron]", "C": "6 Mo at 2.11 Å [CMo₆ octahedron, angles 86 to 94°]"}, "lowest_mixture_of_other_formulas": [{"formula": "Mo2C", "space_group": "Pbcn", "share_of_atoms": 0.429, "formation_energy_eV_per_atom": -0.132, "structure_is_from": "the Materials Project"}, {"formula": "Co", "share_of_atoms": 0.429}, {"formula": "Mo", "share_of_atoms": 0.143}], "energy_above_that_mixture_meV_per_atom": 60}, "notes_on_the_results": {"notes": ["The formation energy is relative to bcc Mo, ferromagnetic fcc Co (lower in r²SCAN than its usual form) and graphite.", "The relaxed crystal is itself among the listed phases, one from the Materials Project, and the Materials Project or the COD lists a sample in its space group."]}, "run_times": {"relaxation_and_ground_state": ["The learned potential PET-OMat, first guess at the structure, which DFT may not use (28 atoms): 7 s on 4 vCPUs (Intel Xeon).", "r²SCAN single point, 7 runs (28 atoms): from 11 s (3×3×3 k-mesh, spin-polarised) to 2.1 min (5×5×5 k-mesh, spin-polarised, light settings) on 4 vCPUs, summing to 4.8 min.", "r²SCAN single point, 6 runs (spin-polarised): from 14 s (28 atoms, 5×5×5 k-mesh, light settings) to 83 s (56 atoms, 64 k-points, light settings) on 16 vCPUs, summing to 4.3 min.", "r²SCAN relaxation, 3 runs (28 atoms, 5×5×5 k-mesh, spin-polarised): from 64 s (9 steps) to 2.7 min (8 steps) on 4 vCPUs, summing to 5.3 min.", "r²SCAN single point, with its SCF unconverged (28 atoms, 5×5×5 k-mesh, spin-polarised, light settings): 7.5 min on 4 vCPUs (Intel Xeon 6975P-C).", "r²SCAN single point (28 atoms, 5×5×5 k-mesh, spin-polarised, light settings): 3.4 min on 16 vCPUs (AMD EPYC).", "r²SCAN single point with band energies (28 atoms, 7×7×7 k-mesh, bands at 47 k-points, spin-polarised): 85 s on 4 vCPUs (Intel Xeon 6975P-C).", "Together these used 3.3 vCPU-hours."]}}